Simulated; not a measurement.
{"formula": "Y2MgRh4Si3", "space_group": "P-4m2", "property": "relaxed structure and formation energy", "method": {"name": "r²SCAN", "program": "dft", "known_error": "On alloys and other crystals with few anions or none in our tests, it missed measured formation enthalpies by 0.05 eV per atom and volumes by 1.5% on average. Its competing phases and elements may have used any of our builds. Put on one zero, their energies agreed within 0.13 meV per atom in nine of ten, but about one magnetic run in fifty ended in another state."}, "notes": ["A learned potential took the relaxation's first steps, and DFT finished it. No distortion of lower symmetry was looked for, except any that an order of spins or orbitals brings, so the crystal may be unstable against one.", "The hull is built from a list of measured and predicted phases of these elements, in the same method. Most of those were relaxed by a learned potential and then loosely by DFT, which in a few left the potential's cell as it was.", "In our tests the cohesive energies of 22 transition metals missed by 0.4 eV per atom on average, and a compound carries its elements' errors in proportion.", "The states at the Fermi level are averaged over about 0.1 eV.", "A label such as Rh1 counts that element's sites, in the structure's order.", "The formation energy is relative to hcp Y (ferromagnetic in r²SCAN, unlike the real metal; the moments lower that metal by about 40 meV per Y atom), hcp Mg, fcc Rh and diamond Si.", "Our list of phases has no other structure of this formula, so none was compared."], "structure": {"cell": {"a": 4.068, "c": 10.214}, "sites": [["Y", "2g", 0, 0.5, 0.2556], ["Mg", "1a", 0, 0, 0], ["Rh", "1c", 0.5, 0.5, 0.5], ["Rh", "1d", 0, 0, 0.5], ["Rh", "2g", 0, 0.5, 0.8558], ["Si", "1b", 0.5, 0.5, 0], ["Si", "2g", 0, 0.5, 0.6246]], "relaxed_in": "r²SCAN", "before_relaxation": {"source": "a guess, made by putting other elements into a known structure and scaling its cell", "space_group": "P-4m2", "cell": {"a": 4.085, "c": 10.365}, "sites": [["Y", "2g", 0, 0.5, 0.2538], ["Mg", "1a", 0, 0, 0], ["Rh", "1c", 0.5, 0.5, 0.5], ["Rh", "1d", 0, 0, 0.5], ["Rh", "2g", 0, 0.5, 0.8583], ["Si", "1b", 0.5, 0.5, 0], ["Si", "2g", 0, 0.5, 0.6246]]}}, "values": {"formation_energy_eV_per_atom": -1.019, "energy_above_hull_meV_per_atom": 32, "cohesive_energy_eV_per_atom": 5.59, "band_gap_eV": 0.0, "states_at_fermi_level_per_eV_per_atom": 0.64, "unenhanced_sommerfeld_coefficient_mJ_per_K2_per_mol_of_atoms": 1.51, "density_g_per_cm3": 6.86, "volume_Å3_per_atom": 16.9, "magnetic_order": "none", "dimensions_of_bonding": 3, "is_polar": false, "nearest_neighbours_Å": {"Rh–Si": 2.36, "Mg–Rh": 2.51, "Y–Rh": 3.09}, "neighbours": {"Y": "8 Rh (4 at 3.09 and 4 at 3.22 Å), 6 Si (4 at 3.13 and 2 at 3.31 Å) and 2 Mg at 3.31 Å [1 more Si at 3.77 Å]", "Mg": "4 Rh at 2.51 Å, 4 Si at 2.88 Å and 4 Y at 3.31 Å [distorted cuboctahedron]", "Rh1 and Rh2": "4 Si at 2.40 Å, 4 Rh at 2.88 Å and 4 Y at 3.22 Å", "Rh3": "3 Si (1 at 2.36 and 2 at 2.51 Å), 2 Mg at 2.51 Å and 4 Y at 3.09 Å", "Si1": "4 Rh at 2.51 Å, 4 Mg at 2.88 Å and 4 Y at 3.31 Å [distorted cuboctahedron]", "Si2": "5 Rh (1 at 2.36 and 4 at 2.40 Å) and 4 Y at 3.13 Å"}, "shortest_distances_of_other_pairs_Å": {"Si–Si": 3.84}, "lowest_mixture_of_other_formulas": [{"formula": "YRh2Si2", "space_group": "I4/mmm", "share_of_atoms": 0.667, "formation_energy_eV_per_atom": -1.194, "structure_is_from": "the Materials Project"}, {"formula": "YRh2Si", "space_group": "Cmcm", "share_of_atoms": 0.133, "formation_energy_eV_per_atom": -1.097, "structure_is_by_analogy": true}, {"formula": "Mg2Rh", "space_group": "I4/mmm", "share_of_atoms": 0.1, "formation_energy_eV_per_atom": -0.429, "structure_is_from": "the Materials Project"}, {"formula": "YMgRh", "space_group": "Pnma", "share_of_atoms": 0.1, "formation_energy_eV_per_atom": -0.664, "structure_is_by_analogy": true}], "energy_above_that_mixture_meV_per_atom": 32}, "notes_on_the_results": {"notes": ["No lower state came from starting with parallel or opposed spins."]}, "run_times": {"relaxation_and_ground_state": ["The learned potential PET-MAD, first guess at the structure, which DFT may not use (10 atoms): 17 s on 4 vCPUs (Intel Xeon).", "r²SCAN single point, 10 runs: from 12 s (10 atoms, 196 k-points, light settings) to 60 s (20 atoms, 98 k-points, spin-polarised, light settings) on 4 vCPUs, summing to 4.4 min.", "r²SCAN single point, 2 runs (20 atoms, 108 k-points, spin-polarised, light settings): 19 to 21 s each on 16 vCPUs (AMD EPYC).", "r²SCAN relaxation (10 atoms, 256 k-points, 6 steps): 12 s on 16 vCPUs (AMD EPYC).", "r²SCAN single point with band energies (10 atoms, 256 k-points, bands at 148 k-points): 12 s on 16 vCPUs (AMD EPYC).", "Together these used 36 vCPU-minutes."]}}